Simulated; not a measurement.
{"formula": "Mg2Hf2Ir3", "space_group": "R-3m", "property": "orbital make-up of the electronic states", "method": {"name": "r²SCAN, with Löwdin's projections of the states", "program": "our DFT code", "known_error": "In our tests on 61 crystals, our DFT code and VASP agreed within 0.05 eV on a centre and 1 point on a share nine times in ten, but another choice of orbitals often changes a share by 10 to 60% of itself, and typically moves a centre by 0.1 eV, or by 0.3 for an early metal's d and 0.7 for a metal's p."}, "notes": ["Our DFT code projects the states on free atoms' orbitals, made orthogonal by Löwdin's method, and our own script averages over energy, so counts and shares are approximate.", "A shell's centre is the mean energy of the middle 80% of its filled states, over all its element's atoms, and its marks are the means around their 10% and 90% points. Its count includes its share of the bonds, so a formally empty shell has one too.", "Energies are from the Fermi level, and states are counted down to −12 eV, or −17 for Hf 5d. A shell may have gaps between its marks, so its centre is a mean and needn't be a level. Weight in a distant band can pull a mark far out, and the centre too.", "Densities of states are of both spins, and are converged to about 5%, except beside narrow peaks and in dips. Those at the Fermi level are averaged over about 0.1 eV, so beside a steep edge they take in its tail.", "The rest of the states lies in shells that aren't named, such as most elements' outer s, or in no orbital, as between the atoms. Most metals' empty p shells aren't projected on, so their neighbours' counts and shares take in part of that weight.", "These states are calculated without spin–orbit coupling, which would split Hf 5d and Ir 5d."], "values": {"filled_shells": {"Hf 5d": {"electrons_per_atom": 3.1, "centre_eV": -3.03, "lower_mark_eV": -5.1, "upper_mark_eV": -0.6}, "Ir 5d": {"electrons_per_atom": 8.2, "centre_eV": -2.8, "lower_mark_eV": -4.6, "upper_mark_eV": -1.2}}, "states_at_the_fermi_level_per_eV_per_atom": 0.5, "mean_states_per_eV_per_atom_in_ranges_from_the_fermi_level": {"−1.5 to 0 eV": 0.68, "−0.3 to 0 eV": 0.48, "0 to 0.3 eV": 0.46, "0 to 1.5 eV": 0.32}, "shares_at_the_fermi_level_percent": {"Hf 5d": 39, "Ir 5d": 24, "the rest": 37}, "states_at_the_fermi_level_per_eV_per_atom_of_its_element": {"Hf 5d": 0.69, "Ir 5d": 0.28}}, "structure": {"cell": {"a": 4.545, "c": 21.415}, "sites": [["Mg", "6c", 0, 0, 0.1312], ["Hf", "6c", 0, 0, 0.3826], ["Ir", "3a", 0, 0, 0], ["Ir", "6c", 0, 0, 0.2575]], "relaxed_in": "r²SCAN", "starting_structure": "a calculated one from the Alexandria database"}, "ground_state": {"method": "r²SCAN", "program": "our DFT code", "energy_above_hull_meV_per_atom": 63, "magnetic_order": "none"}, "notes_on_the_results": {"notes": ["Within 1.5 eV of the Fermi level the density of states, per eV and atom and averaged over about 0.1 eV, is highest (1.26) at −1.35 eV. Within 1.5 eV of the Fermi level it is lowest (0.15) at +1.25 eV."]}, "run_times": {"this_property": ["Our DFT code, r²SCAN single point with density of states (7 atoms, 9×9×9 k-mesh, 17×17×17 k-mesh for the density of states): 26 s on 16 vCPUs (AMD EPYC)."]}}